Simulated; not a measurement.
{"series": "Mg on Ga's site in α-Ga2O3, at each charge, as a scatterer of heat", "what_changes": "the charge", "about": "These values are gathered from the members' own records, and the series may have further members that aren't given here. A pair of members is compared in the methods that have both. The methods disagree on it if two put it in opposite orders, each by more than any stated margin, and it's otherwise too close to tell if one is within that margin. Signs are counted likewise. A percentage is null where the mean size is within the margin. Agreement between methods doesn't show that they're right.", "quantities": [{"quantity": "the thermal resistivity that 1e20 defects per cm³ add at 300 K, in m K/kW", "methods_and_checks": ["Each value is from VASP's force constants in that method, our T-matrix for one defect, and phono3py's Boltzmann equation, with our own sum over the three lowest branches. HSE06 and PBEsol take part of their force constants from r²SCAN, so the three aren't independent. Scattering by free carriers is left out, and for dopants that give them the measured added resistivity is typically four times r²SCAN's. For other impurities r²SCAN's is typically off by a factor of 1.6, either way. Both missed our pass mark of 1.5. Defects nearly always lower the conductivity, so the tally of signs says little here."], "members": [{"member": "a charge of +1", "r²SCAN": 9.35, "HSE06": 10.3, "PBEsol": 10.0}, {"member": "a charge of −1", "r²SCAN": 2.02, "HSE06": 2.07, "PBEsol": 2.16}], "agreement": {"all methods": {"on_each_member's_sign": {"agree": 2, "disagree": 0}, "on_each_pair's_order": {"agree": 1, "disagree": 0}}, "HSE06 against r²SCAN": {"on_each_member's_sign": {"agree": 2, "disagree": 0}, "on_each_pair's_order": {"agree": 1, "disagree": 0}, "mean_difference": 0.5, "mean_absolute_difference_as_percent_of_the_mean_size": 8.8, "mean_absolute_difference_in_changes_between_members_as_percent_of_their_mean_size": 12.3}, "PBEsol against r²SCAN": {"on_each_member's_sign": {"agree": 2, "disagree": 0}, "on_each_pair's_order": {"agree": 1, "disagree": 0}, "mean_difference": 0.395, "mean_absolute_difference_as_percent_of_the_mean_size": 6.9, "mean_absolute_difference_in_changes_between_members_as_percent_of_their_mean_size": 7.0}}}, {"quantity": "the fall in the conductivity, as a mean over directions, at 300 K with 1e20 defects per cm³, in per cent", "methods_and_checks": ["Each value is from VASP's force constants in that method, our T-matrix for one defect, and phono3py's Boltzmann equation, with our own sum over the three lowest branches. HSE06 and PBEsol take part of their force constants from r²SCAN, so the three aren't independent. Scattering by free carriers is left out, and for dopants that give them the measured added resistivity is typically four times r²SCAN's. For other impurities r²SCAN's is typically off by a factor of 1.6, either way. Both missed our pass mark of 1.5. Defects nearly always lower the conductivity, so the tally of signs says little here."], "members": [{"member": "a charge of +1", "r²SCAN": 13.1, "HSE06": 13.1, "PBEsol": 13.2}, {"member": "a charge of −1", "r²SCAN": 3.2, "HSE06": 2.9, "PBEsol": 3.2}], "agreement": {"margin": 1.0, "all methods": {"on_each_member's_sign": {"agree": 2, "disagree": 0}, "on_each_pair's_order": {"agree": 1, "disagree": 0}}, "HSE06 against r²SCAN": {"on_each_member's_sign": {"agree": 2, "disagree": 0}, "on_each_pair's_order": {"agree": 1, "disagree": 0}, "mean_difference": -0.15, "mean_absolute_difference_as_percent_of_the_mean_size": 1.8, "mean_absolute_difference_in_changes_between_members_as_percent_of_their_mean_size": 3.0}, "PBEsol against r²SCAN": {"on_each_member's_sign": {"agree": 2, "disagree": 0}, "on_each_pair's_order": {"agree": 1, "disagree": 0}, "mean_difference": 0.05, "mean_absolute_difference_as_percent_of_the_mean_size": 0.6, "mean_absolute_difference_in_changes_between_members_as_percent_of_their_mean_size": 1.0}}}, {"quantity": "the guest's mean stiffness against being moved alone, as a change in per cent from that of the atom that it replaces", "methods_and_checks": ["Each value is from VASP's force constants in that method, our T-matrix for one defect, and phono3py's Boltzmann equation, with our own sum over the three lowest branches. HSE06 and PBEsol take part of their force constants from r²SCAN, so the three aren't independent. Scattering by free carriers is left out, and for dopants that give them the measured added resistivity is typically four times r²SCAN's. For other impurities r²SCAN's is typically off by a factor of 1.6, either way. Both missed our pass mark of 1.5."], "members": [{"member": "a charge of +1", "r²SCAN": -15.0, "HSE06": -14.0, "PBEsol": -13.0}, {"member": "a charge of −1", "r²SCAN": -28.0, "HSE06": -27.0, "PBEsol": -25.0}], "agreement": {"margin": 2.0, "all methods": {"on_each_member's_sign": {"agree": 2, "disagree": 0}, "on_each_pair's_order": {"agree": 1, "disagree": 0}}, "HSE06 against r²SCAN": {"on_each_member's_sign": {"agree": 2, "disagree": 0}, "on_each_pair's_order": {"agree": 1, "disagree": 0}, "mean_difference": 1.0, "mean_absolute_difference_as_percent_of_the_mean_size": 4.7, "mean_absolute_difference_in_changes_between_members_as_percent_of_their_mean_size": 0.0}, "PBEsol against r²SCAN": {"on_each_member's_sign": {"agree": 2, "disagree": 0}, "on_each_pair's_order": {"agree": 1, "disagree": 0}, "mean_difference": 2.5, "mean_absolute_difference_as_percent_of_the_mean_size": 11.6, "mean_absolute_difference_in_changes_between_members_as_percent_of_their_mean_size": 7.7}}}]}